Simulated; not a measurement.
{"formula": "NbRuAs", "space_group": "Pnma", "property": "plasma frequency and Fermi velocity", "method": {"name": "r²SCAN", "program": "The DFT code and BoltzTraP2 26.3.1", "known_error": "In our tests on 28 metals, its plasma frequencies missed the measured ones by 13% in the median and were mostly too high, most of all in the magnets Fe and FeSn, at 1.7 and 2.6 times the measured."}, "notes": ["BoltzTraP2 interpolated the bands from 495 irreducible k-points. The sums over the Fermi surface are at 300 K, without spin–orbit coupling. The plasma frequency is Drude's, unscreened. All electrons are taken to have one mean free path λ, which isn't calculated. Correlations that make electrons heavier are left out."], "structure": {"cell": {"a": 6.468, "b": 3.867, "c": 7.345}, "sites": [["Nb", "4c", 0.0245, 0.25, 0.1763], ["Ru", "4c", 0.1434, 0.25, 0.5616], ["As", "4c", 0.2647, 0.25, 0.8765]], "relaxed_in": "r²SCAN", "starting_structure": "a calculated one from the Open Quantum Materials Database"}, "values": {"plasma_frequency_eV": 1.85, "rms_fermi_velocity_1e5_m_per_s": 2.95, "resistivity_times_mean_free_path_1e-16_ohm_m2": 44.2, "lowest_plasma_frequency_eV": 1.49, "highest_plasma_frequency_eV": 2.11, "resistivity_times_mean_free_path_along_best_axis_1e-16_ohm_m2": 37.7, "resistivity_times_mean_free_path_along_worst_axis_1e-16_ohm_m2": 64.9}, "ground_state": {"method": "r²SCAN", "program": "dft", "energy_above_hull_meV_per_atom": 45, "magnetic_order": "none"}, "notes_on_the_results": {"notes": ["The plasma frequency is 2.11 eV along a, 1.90 along b and 1.49 along c, with a root mean square of 1.85. On their own k-mesh, these sums have 0.23 states per eV and atom at the Fermi level.", "The resistivity times λ is 37.7 × 10⁻¹⁶ Ω m² along a, 38.5 along b and 64.9 along c, with a harmonic mean of 44.2.", "The remaining notes are on the crystal's structure and ground state.", "The crystal lies 45 meV per atom above another structure of this formula, one built by analogy with a form of NbRuSb, in space group F-43m."]}, "run_times": {"this_property": ["r²SCAN single point with band energies, 5 runs (12 atoms, 240 k-points): from 11 s (bands at 84 k-points) to 24 s (bands at 495 k-points) on 16 vCPUs, summing to 87 s.", "BoltzTraP2, band interpolation and Boltzmann transport, 3 runs (12 atoms): from 3 s (7 bands, 84 irreducible k-points) to 4 s (8 bands, 495 irreducible k-points) on 4 vCPUs (AMD EPYC), summing to 11 s.", "Together these used 24 vCPU-minutes."]}}